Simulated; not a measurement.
{"formula": "CoPd2Se4", "space_group": "Imma", "property": "magnetic ground state among collinear orders", "method": {"name": "r²SCAN", "program": "dft", "known_error": "On metals of V to Ni other than oxides and halides in our tests, it told rightly whether a magnet has a net moment or is an antiferromagnet in 82 of 96, made strong magnets' net moments 14% too large on average, and gave moments to 13 of 22 that have no magnetic order. Its competing phases and elements may have used any of our builds. Put on one zero, their energies agreed within 0.13 meV per atom in nine of ten, but about one magnetic run in fifty ended in another state."}, "values": {"magnetic_order": "none", "kind_of_order_is_decided_in_this_method": true, "net_moment_μB_per_formula_unit": 0.0}, "structure": {"cell": {"a": 7.151, "b": 7.417, "c": 10.291}, "sites": [["Co", "4c", 0.25, 0.25, 0.25], ["Pd", "4a", 0, 0, 0], ["Pd", "4e", 0, 0.25, 0.6304], ["Se", "8h", 0, 0.0351, 0.2445], ["Se", "8i", 0.2347, 0.25, 0.0193]], "relaxed_in": "r²SCAN", "starting_structure": "a calculated one from the Alexandria database"}, "ground_state": {"method": "r²SCAN", "program": "dft", "energy_above_hull_meV_per_atom": 20}, "notes_on_the_results": {"notes": ["No lower state came from starting with parallel or opposed spins."]}}